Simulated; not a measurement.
{"step": "IrCp(CO)2* → Ir(CO)2* + (Cp)*", "covered_by": "NH*, 14 in the cell, or 7.7 a nm²", "abbreviations": {"Cp": "cyclopentadienyl, C5H5"}, "face": "Ir(211)", "about": "Part of a network of reactions for the thermal atomic layer deposition of Ir on itself. The slab was cut from the crystal at rev-vdW-DF2's lattice (a = 3.859 Å), and is 8.5 Å thick, with its lowest 50% of atoms held. It has (111) terraces three atoms wide, between (100) steps. In rev-vdW-DF2's tests of this slab with Cl, CO and an adatom, a finer k-mesh than the energies' moved an energy of adsorption by up to 0.008 eV (0.4%), a wider cell (where the site was the same) by 0.009 eV (0.5%), and more held layers by 0.02 eV (1.2%), where the percentages are of those energies' mean size.", "method": "Plane-wave PAW DFT in our DFT code. rev-vdW-DF2 made the structures and vibrations, from starts that learned potentials proposed, and r²SCAN+rVV10, optB88-vdW and RPBE are single points on those structures. optB88-vdW is close kin to rev-vdW-DF2, so their agreement shows little. RPBE has no dispersion, so it binds large fragments too weakly, to the slab and to each other. A star marks what is adsorbed. Energies are electronic, with no zero-point energy unless they say so. PET-MAD ran with D3 dispersion. The slab is Ir120, with its lowest 60 atoms held, in a cell of 1.82 nm² by 25 Å, with a dipole correction. Its k-mesh is 2×2 shifted for structures and 2×2 shifted for energies, which are extrapolated from a Gaussian smearing of 0.2 eV. Each energy had a search for lower electronic states. rev-vdW-DF2's also tested for a magnet, and the other methods have spin only where it found one. In a bond or a structure the slab's atoms are marked (s) and the layer's (l), and z is from the slab's highest atom under the layer alone. Atoms count as bonded within 1.22 times the sum of their covalent radii plus 0.1 Å, and hollows of different stacking aren't told apart. Wavenumbers are with the slab held still, so by the reduced mass the stretch of a bond to one of its atoms is too low, by up to about half where that atom is much the lighter. The layer is held still too, so the stretch of a heavy atom's bond to one of its light atoms can be several times too low. The layer's copies are spectators, and whatever the equation names is added to them. Every structure has that same count, which stay whole on the slab but are arranged anew, and its energy is taken against the layer alone, as its own search arranged it, which needn't be the lowest way. What is added can squeeze the spectators into the rest of a small cell, which can cost more than on a wide face at this coverage. Only a metal atom that is added, bare or in a complex, may bond to spectators, and not if one of its ligands is their like. Any other bond to one counts as another species, and so as another step. Whether such a layer would form, or last at a process's temperature, isn't tested here. Each reactant and product is at its lowest found, in a cell of its own with the whole layer. But IrCp(CO)2* was sought by landing the free molecule, so a lower form may lie behind a barrier. A path may pass through such a form, and the values still count from the given one.", "the_layer_alone_in_rev-vdW-DF2": {"copies_by_their_bonds": {"N to 2 Ir": 7, "N to 3 Ir": 7}}, "search": "The learned potential PET-MAD began 32 scans, tried tops in 96 further arrangements of the spectators, and refined the lowest. DFT tried 2 of its lowest paths, and a lower one may exist. Moves between sites, of the spectators too, are taken to be faster than the step.", "known_errors": ["Against 15 barriers of small molecules on Ru, Rh, Ir and NiAl, derived from measurements (three are those of functionals that match molecular beams, one of them RPBE), the mean absolute error was 0.41 eV (46% of the mean size) in rev-vdW-DF2, 0.50 (55%) in r²SCAN+rVV10, 0.35 (39%) in optB88-vdW and 0.16 (18%) in RPBE. On average rev-vdW-DF2 put the 7 from the gas 0.56 eV (77%) too low, the 5 splittings on the surface 0.29 eV (31%) too low and the 3 recombinations 0.28 eV (22%) too high. In rev-vdW-DF2, 29 differences between them of over 0.2 eV (0.87 on average) were 58% off, and 86% had the right sign. So rev-vdW-DF2 missed our pass mark (0.2 eV and 25%, with differences under 50% off and 85% right in sign). RPBE met it. Trends between faces are barely tested. No measured case had a halogen, a precursor or a large ligand, or was on Mo or a silicide.", "In all 26 whole reactions that were checked against tabulated enthalpies (of metal halides, carbonyls and RuO₄), all four methods put the way from the gaseous precursor to the film too far uphill, by a mean 1.6 to 1.9 eV a molecule (47% to 57% of the mean size). Their spread doesn't show this error, and how it's shared among the steps is unknown.", "That check is of clean faces. Among spectators only two values were checked, water's binding among O on Ru and CO's barrier to burning among O on Rh (with 0.44 of a layer, against the measured 0.5), and the mean absolute error was 0.18 eV (20% of the mean size) in rev-vdW-DF2, 0.33 (37%) in r²SCAN+rVV10, 0.18 (21%) in optB88-vdW and 0.27 (30%) in RPBE. These are too few for a pass.", "A lower arrangement may exist. A fragment that is no step's reactant has seldom had such a start.", "Of 161 random states and tops on covered faces, a search twice as long from another seed found one lower by over 0.1 eV for 29 (18%), by 1.12 eV at most, and only a higher one for 25. It found one for 1 of the 2 that had none.", "In 14 random cases with no spin in the narrower cells, VASP's r²SCAN+rVV10 gave the saddles' heights over their two ends within 0.008 eV of this program's on average (1.0% of their mean size), and 0.04 eV at worst."], "outcome": "The top is a saddle that was converged on DFT's forces, with a negative curvature along its mode. DFT relaxations from its two sides gave the structures before and after it. Those could stop at 0.05 eV/Å, so either may be a shelf and no true minimum.", "top_above_the_reactants_eV": {"covered": {"rev-vdW-DF2": 0.5, "r²SCAN+rVV10": 0.48, "optB88-vdW": 0.54, "RPBE": 0.66, "range": "0.18 eV, 33% of their mean size (0.06 eV without RPBE)"}}, "top_above_the_free_molecule_eV": {"covered": {"rev-vdW-DF2": -2.3, "r²SCAN+rVV10": -2.93, "optB88-vdW": -2.2, "RPBE": 0.48, "range": "3.41 eV, 172% of their mean size (0.73 eV without RPBE)", "signs": "differ, but only by RPBE's"}, "clean": {"rev-vdW-DF2": -4.96, "r²SCAN+rVV10": -5.56, "optB88-vdW": -4.76, "RPBE": -2.82}}, "entrance": "PET-MAD pressed the molecule through the layer onto the slab and lifted it off in several ways, and DFT relaxed only the highest point of the lowest one or two, with the height of its centre held and springs that keep its bonds from stretching far, which can raise it. A point whose layer then moved by over 0.8 Å is passed over, so the easiest way in may be lower. It lay 2.7 Å from the slab, and at -0.09 eV against the free molecule in rev-vdW-DF2. So no clear barrier over the gas was seen, but the potential may hide one further in. In rev-vdW-DF2 it takes 0.8 eV/Å to hold it there, so it's on a steep slope, and the top lies elsewhere. The layer moved by up to 0.6 Å in that relaxation, so a point further in may lie higher.", "rates": {"about": "By transition-state theory, at kT/h over the highest in free energy of the top and the two sides, with no tunnelling, diffusion or count of equivalent paths. Where two fragments meet, a constant is per site, and is to be multiplied by both coverages. The adsorbate's atoms vibrate harmonically on a rigid slab, with imaginary modes and those under 50 cm⁻¹ raised to that, which understates the entropy of what is loosely bound. They leave out the layer's own vibrations and the entropy of its arrangements. The products apart have no energy here, so no rise to them is counted.", "°C": [200, 300, 400], "forward": {"rev-vdW-DF2_zero_point_change_to_the_top_eV": -0.05, "rev-vdW-DF2_prefactor_over_the_top_at_300_°C_per_s": "2.0e+13", "log10_rate_constant_per_s": {"rev-vdW-DF2": [8.5, 9.4, 10.0], "r²SCAN+rVV10": [8.7, 9.6, 10.2], "optB88-vdW": [8.0, 9.0, 9.7], "RPBE": [6.8, 8.0, 8.9], "range": [1.9, 1.6, 1.3], "range_without_RPBE": [0.7, 0.6, 0.5]}}, "from_the_gas": {"about": "Of an ideal gas that is trapped at every collision, and then either leaves or takes this step, on 15 sites a nm². It assumes a free way to where the path begins, which may be a ready hole in the layer, so the real chance may be orders of magnitude lower.", "collisions_per_site_and_s_at_10_Pa": [4600.0, 4100.0, 3800.0], "log10_chance_per_collision_if_the_way_in_is_free": {"rev-vdW-DF2": [0.0, 0.0, 0.0], "r²SCAN+rVV10": [0.0, 0.0, 0.0], "optB88-vdW": [0.0, 0.0, 0.0], "RPBE": [-11.0, -10.0, -9.3], "range": [11.0, 10.0, 9.3], "range_without_RPBE": [0.0, 0.0, 0.0]}}}, "in_rev-vdW-DF2": {"apart": {"IrCp(CO)2*": "Ir to 5 Ir; C to 1 Ir (×3)"}, "along_the_path": {"before": {"eV_against_the_top_on_the_structures_mesh": -0.13, "parting_Ir1–C10_Å": 2.23, "bonded": "Ir to 5 Ir; C to 1 Ir (×3)"}, "top": {"eV_against_the_top_on_the_structures_mesh": 0.0, "parting_Ir1–C10_Å": 2.64, "bonded": "Ir to 5 Ir; C to 1 Ir (×3)"}, "after": {"eV_against_the_top_on_the_structures_mesh": -0.16, "parting_Ir1–C10_Å": 3.31, "bonded": "Ir to 5 Ir; C to 1 Ir (×4)"}}, "at_the_top": {"bonds_to_the_slab_Å": {"Ir1–Ir(s)": [2.69, 2.72, 2.75, 2.83, 2.92], "C2–Ir(s)": [2.16], "C4–Ir(s)": [2.15], "C12–Ir(s)": [2.06]}, "own_bonds_Å": {"C2–C4": 1.5, "C4–C6": 1.45, "C6–C8": 1.39, "C2–C10": 1.46, "C8–C10": 1.43, "Ir1–C12": 1.97, "C12–O13": 1.2, "Ir1–C14": 1.84, "C14–O15": 1.17}, "bader_charge_e": -0.48, "bader_charges_e": {"Ir1": 0.3, "C2": -0.1, "C4": -0.1, "C6": -0.07, "C8": -0.04, "C10": -0.07, "C12": 0.76, "O13": -1.13, "C14": 0.89, "O15": -1.14}, "work_function_eV": {"the_layer_alone": 3.64, "with_it": 4.05}, "wavenumbers_cm-1": "80i 55 58 64 87 98 106 113 137 147 242 246 387 389 429 459 474 528 567 580 616 714 741 776 801 831 867 877 920 961 1026 1042 1070 1225 1246 1300 1368 1411 1707 1912 3015 3029 3097 3110 3119", "to_the_nearest_spectators_Å": ["C8–H(l) 2.44", "O13–H(l) 2.49", "O15–H(l) 2.63"], "structure_Å": "Ir1 0.00 0.00 0.77; C2 -2.33 -2.27 1.90; H3 -3.31 -1.87 2.20; C4 -2.11 -3.75 1.86; H5 -2.93 -4.43 2.13; C6 -0.77 -3.96 2.39; H7 -0.33 -4.94 2.56; C8 -0.19 -2.74 2.73; H9 0.81 -2.59 3.14; C10 -1.12 -1.68 2.47; H11 -1.15 -0.75 3.04; C12 -1.14 1.44 1.48; O13 -1.12 2.25 2.37; C14 1.35 0.04 2.03; O15 2.14 0.03 2.89; Ir(s) -0.43 1.50 -1.69; Ir(s) 0.12 -1.14 -1.69; Ir(s) 1.97 0.63 -0.94; Ir(s) -2.49 1.08 -0.03; Ir(s) -2.01 -1.63 -0.15; Ir(s) -1.59 -4.28 -0.16; H(l) 1.32 -3.54 0.99; H(l) -0.27 4.16 1.02; H(l) 4.45 1.12 2.22"}}, "notes": ["On the clean face, the Ir–C distance is already 2.80 Å in the minimum before the saddle, which is past what counts as a bond. ", "Where a top lies below the reactants or the products, the barrier is only the rise to the higher of those."], "doubts": ["Some of these results are doubtful; see the notes after them."], "notes_on_the_results": {"doubts": ["IrCp(CO)2* on the clean face has a ring that lies on the slab, and holds its Ir by only one carbon, so it's well on the way to splitting.", "IrCp(CO)2* on the clean face has a pose 0.35 eV lower in rev-vdW-DF2 that counts as broken, though its Ir–C distance is only 2.79 Å, so its energy depends on where a bond is taken to end.", "In rev-vdW-DF2 3 of 5 starts of IrCp(CO)2* on the clean face didn't stay as they were. The lowest of those became Ir(CO)2* + (Cp)*, 0.52 eV below the given state, which may be short-lived.", "On PET-MAD 21 of 112 starts of IrCp(CO)2* on the clean face broke up, so it may split as it lands. Its state is only the lowest that stayed whole."]}, "run_times": ["a search for a fragment's layers with the learned potential PET-MAD (200 atoms): 4,865 s on 16 vCPUs (AMD EPYC).", "anneals by molecular dynamics, and relaxations with a learned potential, and not DFT (148 atoms): 34 s on one shared H100.", "relaxations with a learned potential, and not DFT (148 atoms): 1 s on one shared H100.", "rev-vdW-DF2 relaxation of a slab in our DFT code, 4 runs (148 atoms): 391 to 1,111 s each on 16 vCPUs (AMD EPYC, Intel Xeon).", "rev-vdW-DF2 single point on a slab in our DFT code, with a search for lower electronic states, 3 runs (148 to 163 atoms): 69 to 715 s each on 16 vCPUs (AMD EPYC, Intel Xeon).", "a search for a fragment's poses with the learned potential PET-MAD (135 atoms): 1,987 s on 16 vCPUs (AMD EPYC).", "a search for a step's saddles with the learned potential PET-MAD, 2 runs (135 to 163 atoms): 1,328 to 2,903 s each on 16 vCPUs (AMD EPYC).", "a search for a fragment's poses among spectators with the learned potential PET-MAD (163 atoms): 2,000 s on 16 vCPUs (AMD EPYC).", "rev-vdW-DF2 search for a saddle and its ends in our DFT code, with the learned potential PET-MAD choosing the steps (163 atoms): 5,024 s on 16 vCPUs (Intel Xeon).", "r²SCAN+rVV10 single point on a slab in our DFT code, with a search for lower electronic states, 2 runs (148 to 163 atoms): 381 to 570 s each on 16 vCPUs (Intel Xeon).", "optB88-vdW single point on a slab in our DFT code, with a search for lower electronic states, 2 runs (148 to 163 atoms): 182 to 261 s each on 16 vCPUs (Intel Xeon).", "RPBE single point on a slab in our DFT code, with a search for lower electronic states, 2 runs (148 to 163 atoms): 83 to 178 s each on 16 vCPUs (AMD EPYC, Intel Xeon).", "rev-vdW-DF2 force constants of an adsorbate by finite differences in our DFT code, 3 runs (163 atoms): 2,098 to 5,178 s each on 16 vCPUs (Intel Xeon)."]}